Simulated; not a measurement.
{"formula": "CsGdHgTe3", "space_group": "Cmcm", "property": "magnetic ground state among collinear orders", "method": {"name": "r²SCAN+rVV10", "program": "dft", "known_error": "On compounds whose moments are Gd's in our tests, it told rightly whether a magnet has a net moment or is an antiferromagnet in 74 of 88, and gave a net moment to 14 of the 68 antiferromagnets. Its competing phases and elements may have used any of our builds. Put on one zero, their energies agreed within 0.13 meV per atom in nine of ten, but about one magnetic run in fifty ended in another state."}, "notes": ["The moments are spins alone, and a site's is that within a sphere whose radius is about 0.4 of its atom's shortest bond.", "The values with spin–orbit coupling rest on a further run, with no atom moved and the spins started along c. All the others leave it out.", "The gap in r²SCAN+rVV10 is typically 20 to 30% too narrow, by our tests.", "With spin–orbit coupling a gap in r²SCAN+rVV10 is usually too narrow, so it needn't be nearer the real one than the gap without."], "caution": "Some of these results are doubtful; see the notes after them.", "values": {"magnetic_order": "antiferromagnetic", "kind_of_order_is_decided_in_this_method": true, "net_moment_μB_per_formula_unit": 0.0, "site_moments_μB": {"Gd": [7.02, -7.02]}, "with_spin_orbit": {"sizes_of_spin_moments_μB": {"Gd": 7.0}}, "without_it_on_the_same_k_points": {"sizes_of_spin_moments_μB": {"Gd": 7.02}}, "list_of_orders": [{"order": "the ground state's order (spins opposed in all of the Gd–Gd pairs at 4.51 Å, all at 5.90 Å and half at 8.64 Å)", "energy_meV_per_magnetic_atom": -1.8}, {"order": "spins opposed in all of the Gd–Gd pairs at 4.51 Å, half at 5.90 Å and half at 8.64 Å", "energy_meV_per_magnetic_atom": -1.2}, {"order": "spins opposed in none of the Gd–Gd pairs at 4.51 Å, all at 5.90 Å and all at 8.64 Å", "energy_meV_per_magnetic_atom": -1.0}, {"order": "spins opposed in none of the Gd–Gd pairs at 4.51 Å, all at 5.90 Å and none at 8.64 Å", "energy_meV_per_magnetic_atom": -1.0}, {"order": "parallel spins", "energy_meV_per_magnetic_atom": 0}]}, "structure": {"cell": {"a": 4.509, "b": 16.68, "c": 11.799}, "sites": [["Cs", "4c", 0, 0.25, 0.25], ["Gd", "4a", 0, 0, 0], ["Hg", "4c", 0, 0.5445, 0.25], ["Te", "4c", 0, 0.9351, 0.25], ["Te", "8f", 0, 0.3731, 0.5444]], "relaxed_in": "r²SCAN+rVV10", "starting_structure": "a calculated one, made by putting other elements into a structure from the Materials Project or the Crystallography Open Database and relaxing it with the learned potential PET-OMat"}, "ground_state": {"method": "r²SCAN+rVV10", "program": "dft", "energy_above_hull_meV_per_atom": 0}, "notes_on_the_results": {"notes": ["By their coarse meshes of k-points, the list's energies can be several meV off.", "Spins are opposed in all of the Gd–Gd pairs at 4.51 Å and in all at 5.90 Å. The spins form alternating (112) layers, 3.5 Å apart.", "This is the lowest state found from nine collinear starts. The list's distances and energies, per Gd, are from rougher runs with fewer k-points, on the structure relaxed from parallel spins. With the full k-points, and relaxed only where that promised a gain, this state lies 1.2 meV per Gd below parallel spins. Relaxing this order promised next to no gain, so its structure is the one to which the parallel start relaxed. The list leaves out further states, from −0.9 up.", "The ground state's band edges weren't searched for again with spin–orbit coupling, so its gap with that may be too wide."]}}